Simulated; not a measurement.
{"material": "Ni₅Ga₃ on ZnSe(001)", "family": "metallic compounds on III–V and II–VI semiconductors", "design": {"semiconductor": "ZnSe", "face": "(001)", "contact": "Ni5Ga3"}, "name": "Ni₅Ga₃ on ZnSe(001)", "semiconductor": "ZnSe", "semiconductor_face": "(001)", "contact": "Ni5Ga3", "contact_structure": "relaxed from COD 1523251", "contact_space_group": "Cmmm", "spin": "none, so any magnetic order is left out", "terminating_element": null, "segregated_element": null, "method": "Periodic cells of alternating semiconductor and contact, each with two interfaces and its own orientation of the contact, which takes the strain. The learned potential PET-MAD chose each cell's endings and arrangement. Our DFT code then relaxed all but the semiconductor's middle in r²SCAN (PAW, 480 eV). A barrier joins r²SCAN's Fermi level to the bulk's HSE06 band edges through the electrostatic potential in that middle, with spin–orbit coupling in the valence edge. It and the interface energy are means of the cell's two interfaces. The interface energy is against the bulk semiconductor and the strained contact, whose strain energy is the learned potential's, at the chemical potentials given, which are in the middle of any range that is left free, and against the pure element for any added atoms. That with no reservoir has each cell at the potentials that favour it least, of those that the two crystals allow. A relaxation has settled once its forces are under 0.12 eV/Å and the next step promises under 0.03 eV, or once they are under 0.35 eV/Å and two steps have gained under 0.03 eV.", "check_against_measurements": {"summary": "This method failed its comparison with measurements on such contacts. Against 47 published barriers of cleanly laid contacts on III–V crystals, nearly all pure metals and two on an antimony-covered face, it was 0.30 eV off (root mean square), and 0.19 eV too low on average. The difference between two contacts on one crystal was 0.22 eV off, which is worse than the 0.17 eV of predicting none, though the difference between two semiconductors under one metal did beat that. These compounds, the ordered alloys and interface energies are unchecked. So these values are this method's, and aren't known to be a real contact's.", "properties": {}}, "notes": ["with one cell, the barrier is that of the arrangement found, and another search could give a different one", "every interface is clean and at 0 K; the search lets the outer 3 to 4 Å of each crystal mix, which for a reactive metal can take up most or all of the contact, as that may be only 11 Å thick", "the search is short and can miss the lowest arrangement, and the barriers have no image lowering or band bending", "the k-mesh is shifted to leave out the zone's centre, so states at a band's very edge aren't sampled; a negative barrier means that the Fermi level lies in the band, and its size is rough", "VASP supplied the band edges' small steps from the k-mesh to the true extrema, and the spin–orbit shift", "the comparison with measurements above has no II–VI crystal; in a separate one, electron barriers on ZnS, ZnTe and CdTe were nearly 0.4 eV too low"], "caution": "Some of these results are doubtful; see the notes after them.", "electron_barrier_eV": 1.19, "hole_barrier_eV": 1.1, "hse06_band_gap_eV": 2.29, "interface_energy_J_per_m2": 1.16, "interface_energy_with_no_reservoir_J_per_m2": 1.91, "values_are": "means over the cells", "cells_without_a_result": 0, "barrier_standard_error_eV": 0.22, "barrier_standard_error_is": "from the difference between a cell's two interfaces", "chemical_potentials_against_the_elements_eV": {"Zn": -0.85, "Se": -0.85, "Ni": -0.29, "Ga": -0.48}, "cells": [{"contact_face": "(110)", "contact_strains_percent": [5.9, -4.3], "area_angstrom2": 112.4, "formula": "Ga55Ni76Se63Zn56", "electron_barrier_eV": 1.19, "hole_barrier_eV": 1.1, "interface_energy_J_per_m2": 1.16, "rough_electron_barriers_at_the_semiconductors_upper_and_lower_faces_from_the_field_in_its_middle_eV": [1.41, 0.97], "k_mesh": [4, 2, 1], "largest_force_eV_per_angstrom": 0.028, "relaxation_settled": true, "thickest_mixed_layer_angstrom": 0.0, "contact_atoms": 131, "contact_atoms_over_3.6_angstrom_from_the_semiconductors": 97, "structure_from_the_learned_potential": {"lattice_angstrom": [[4.007, 8.015, 0.0], [-12.022, 4.007, 0.0], [-5.653, 0.542, 38.89]], "species": ["Ga", "Ga", "Ga", "Ga", "Ga", "Ga", "Ni", "Ni", "Ni", "Ni", "Ni", "Ni", "Ga", "Ni", "Ga", "Ni", "Ni", "Ni", "Ga", "Ni", "Ga", "Ni", "Ga", "Ga", "Ni", "Ni", "Ni", "Ni", "Ni", "Ni", "Ga", "Ga", "Ga", "Ga", "Ga", "Ga", "Ga", "Ga", "Se", "Se", "Se", "Se", "Se", "Se", "Se", "Zn", "Zn", "Zn", "Zn", "Zn", "Zn", "Zn", "Se", "Se", "Se", "Se", "Se", "Se", "Se", "Zn", "Zn", "Zn", "Zn", "Zn", "Zn", "Zn", "Se", "Se", "Se", "Se", "Se", "Se", "Se", "Zn", "Zn", "Zn", "Zn", "Zn", "Zn", "Zn", "Se", "Se", "Se", "Se", "Se", "Se", "Se", "Zn", "Zn", "Zn", "Zn", "Zn", "Zn", "Zn", "Se", "Se", "Se", "Se", "Se", "Se", "Se", "Zn", "Zn", "Zn", "Zn", "Zn", "Zn", "Zn", "Se", "Se", "Se", "Se", "Se", "Se", "Se", "Zn", "Zn", "Zn", "Zn", "Zn", "Zn", "Zn", "Se", "Se", "Se", "Se", "Se", "Se", "Se", "Zn", "Zn", "Zn", "Zn", "Zn", "Zn", "Zn", "Se", "Se", "Se", "Se", "Se", "Se", "Se", "Zn", "Zn", "Zn", "Zn", "Zn", "Zn", "Se", "Se", "Se", "Se", "Se", "Se", "Se", "Zn", "Ga", "Ga", "Ga", "Ga", "Ga", "Ni", "Ni", "Ni", "Ni", "Ni", "Ni", "Ni", "Ga", "Ga", "Ga", "Ga", "Ga", "Ni", "Ga", "Ni", "Ni", "Ni", "Ni", "Ni", "Ni", "Ni", "Ni", "Ga", "Ga", "Ga", "Ga", "Ga", "Ga", "Ni", "Ni", "Ni", "Ni", "Ni", "Ni", "Ni", "Ni", "Ni", "Ni", "Ni", "Ni", "Ga", "Ga", "Ga", "Ga", "Ga", "Ga", "Ni", "Ni", "Ni", "Ni", "Ni", "Ni", "Ga", "Ga", "Ga", "Ga", "Ga", "Ga", "Ni", "Ni", "Ni", "Ni", "Ni", "Ni", "Ni", "Ni", "Ni", "Ni", "Ni", "Ni", "Ga", "Ga", "Ga", "Ga", "Ga", "Ga", "Ni", "Ni", "Ni", "Ni", "Ni", "Ni", "Ni", "Ni", "Ni", "Ni", "Ni", "Ni"], "cartesian_positions_angstrom": [[-6.524, 7.495, -16.488], [-3.206, 9.421, -16.56], [3.008, 7.574, -16.098], [-0.25, 5.551, -15.961], [-9.762, 5.53, -16.21], [-3.686, 3.537, -16.07], [-1.569, 7.469, -16.033], [-2.227, 1.56, -15.654], [0.964, 3.482, -15.734], [-5.262, 5.354, -16.371], [-8.431, 3.429, -16.052], [-7.699, 9.488, -15.822], [-3.828, 7.01, -15.374], [0.966, 7.24, -14.708], [-0.444, 9.198, -14.811], [-8.475, 7.186, -14.888], [-2.351, 5.183, -14.799], [0.288, 1.226, -14.722], [2.25, 5.197, -14.664], [-5.915, 3.099, -15.129], [-6.417, 11.194, -14.782], [-5.153, 9.163, -14.914], [-7.188, 5.141, -14.922], [-1.098, 3.214, -14.388], [-5.914, 6.952, -14.188], [-2.709, 8.854, -14.244], [3.386, 7.027, -13.714], [0.145, 5.036, -13.6], [-3.357, 2.96, -13.705], [-9.24, 5.004, -13.615], [-2.124, 0.827, -13.254], [-4.613, 4.923, -13.723], [-10.534, 7.015, -13.354], [-1.343, 7.002, -13.511], [-7.252, 8.749, -13.476], [-7.873, 2.884, -13.61], [-4.274, 8.041, -12.706], [-11.27, 4.438, -12.44], [-3.766, 2.062, -11.506], [-0.102, 5.938, -11.436], [-8.211, 6.001, -11.507], [-7.964, 10.114, -11.44], [-4.15, 5.998, -11.337], [-4.002, 10.013, -11.224], [0.123, 2.211, -10.997], [1.906, 6.044, -10.016], [-5.828, 1.945, -10.049], [-6.226, 5.926, -10.048], [-2.054, 5.927, -9.967], [-2.034, 2.06, -9.832], [-6.007, 10.057, -9.818], [-9.834, 6.033, -9.737], [-1.983, 7.983, -8.591], [-6.062, 7.959, -8.575], [2.006, 8.004, -8.532], [-5.999, 3.954, -8.581], [2.045, 4.11, -8.475], [-2.022, 4.037, -8.432], [-10.014, 4.0, -8.403], [-4.013, 8.002, -7.159], [-0.013, 8.007, -7.107], [0.023, 4.04, -7.071], [-4.051, 4.017, -7.071], [-7.957, 3.959, -7.07], [-7.989, 8.042, -7.052], [3.979, 8.019, -7.051], [-0.002, 2.023, -5.675], [0.0, 6.032, -5.663], [-8.007, 5.999, -5.688], [-8.012, 10.029, -5.645], [-4.014, 1.995, -5.685], [-4.015, 6.029, -5.688], [-4.001, 9.973, -5.682], [-6.011, 10.018, -4.25], [-10.018, 6.011, -4.25], [-6.011, 2.004, -4.25], [-6.011, 6.011, -4.25], [2.004, 6.011, -4.25], [-2.004, 2.004, -4.25], [-2.004, 6.011, -4.25], [-10.018, 4.007, -2.834], [-10.018, 8.014, -2.834], [-6.011, 4.007, -2.834], [-6.011, 8.014, -2.834], [2.004, 8.014, -2.834], [-2.004, 4.007, -2.834], [-2.004, 8.014, -2.834], [-4.007, 8.014, -1.417], [-8.014, 4.007, -1.417], [0.0, 8.014, -1.417], [-4.007, 4.007, -1.417], [-8.014, 8.014, -1.417], [0.0, 0.0, -1.417], [0.0, 4.007, -1.417], [-4.007, 10.018, 0.0], [-8.014, 6.011, 0.0], [-4.007, 2.004, 0.0], [-4.007, 6.011, 0.0], [-8.014, 10.018, 0.0], [0.0, 2.004, 0.0], [0.0, 6.011, 0.0], [-2.004, 6.011, 1.417], [-2.004, 10.018, 1.417], [2.004, 6.011, 1.417], [-2.004, 2.004, 1.417], [-6.011, 6.011, 1.417], [-6.011, 10.018, 1.417], [-10.018, 6.011, 1.417], [-2.004, 8.014, 2.834], [-6.011, 4.007, 2.834], [2.004, 8.014, 2.834], [-2.004, 4.007, 2.834], [-6.011, 8.014, 2.834], [-10.018, 4.007, 2.834], [-10.018, 8.014, 2.834], [0.0, 4.007, 4.25], [0.0, 8.014, 4.25], [-8.014, 8.014, 4.25], [0.0, 0.0, 4.25], [-4.007, 4.007, 4.25], [-4.007, 8.014, 4.25], [-8.014, 4.007, 4.25], [0.002, 6.014, 5.663], [-4.041, 2.01, 5.657], [-7.996, 10.016, 5.686], [-0.004, 1.993, 5.662], [-4.017, 6.0, 5.659], [-4.015, 10.035, 5.667], [-7.997, 6.006, 5.662], [2.007, 5.981, 7.064], [-10.0, 5.923, 7.046], [-2.036, 2.043, 7.03], [-2.003, 6.134, 7.076], [-5.993, 9.914, 7.138], [-2.022, 9.978, 7.12], [-6.01, 6.1, 7.123], [1.966, 3.902, 8.463], [1.997, 8.053, 8.439], [-1.968, 4.05, 8.478], [-5.98, 4.042, 8.535], [-9.95, 3.977, 8.575], [-2.27, 8.034, 8.52], [-5.831, 8.002, 8.591], [-7.929, 7.917, 9.648], [-0.184, 8.024, 9.56], [0.002, 0.094, 9.859], [0.003, 3.853, 9.922], [-3.933, 4.207, 9.898], [-7.922, 3.953, 10.012], [-8.348, 9.962, 10.986], [-7.766, 6.078, 11.352], [-0.022, 6.032, 11.07], [-4.027, 2.045, 11.053], [-0.045, 1.88, 11.563], [-4.068, 10.526, 12.025], [-3.986, 5.983, 11.735], [-6.386, 9.912, 12.332], [-9.933, 5.773, 12.782], [-5.027, 3.394, 12.891], [1.565, 7.329, 12.724], [-1.724, 6.038, 12.866], [-7.418, 7.648, 13.431], [-8.738, 9.589, 13.317], [-6.055, 5.618, 13.184], [-3.614, 1.351, 13.23], [-9.333, 3.615, 13.681], [-6.938, 3.142, 14.236], [-3.717, 5.181, 14.071], [-1.128, 1.128, 13.738], [0.983, 5.031, 13.964], [-1.766, 9.074, 14.218], [-7.599, 11.45, 14.44], [-2.364, 3.181, 14.088], [-4.885, 7.375, 14.478], [-6.218, 9.386, 14.71], [-8.03, 5.333, 14.712], [-9.554, 7.301, 14.54], [-0.358, 7.209, 14.326], [-10.268, 5.078, 15.541], [-1.155, 4.932, 15.017], [-4.464, 2.879, 15.27], [2.108, 6.858, 15.093], [-6.896, 7.099, 15.826], [-3.662, 9.02, 15.576], [0.119, 2.779, 15.188], [-5.603, 4.94, 15.738], [-4.855, 11.05, 15.99], [-8.37, 9.044, 15.754], [0.96, 8.885, 15.526], [-2.384, 6.887, 15.686], [1.233, 4.716, 16.36], [-4.511, 6.904, 16.92], [-1.995, 2.804, 16.544], [-7.18, 10.936, 16.857], [-7.747, 5.013, 17.158], [-1.266, 8.849, 16.727], [-9.199, 6.943, 16.905], [-3.281, 4.842, 16.592], [-0.701, 0.746, 16.323], [-5.751, 8.993, 17.065], [-6.532, 2.93, 16.81], [0.035, 6.797, 16.655], [2.393, 6.694, 17.509], [-3.414, 8.879, 17.977], [-0.92, 4.754, 17.555], [-10.061, 4.835, 17.943], [-6.633, 6.922, 18.18], [-4.166, 2.805, 17.726], [-8.003, 8.835, 18.123], [-2.116, 6.745, 18.118], [0.38, 2.61, 17.623], [-4.611, 10.902, 18.414], [-5.357, 4.812, 18.237], [1.153, 8.714, 17.922], [1.707, 4.321, 18.717], [-4.142, 6.562, 19.362], [-1.611, 2.432, 18.978], [-6.871, 10.604, 19.306], [-7.393, 4.602, 19.555], [-0.848, 8.476, 19.161], [-8.812, 6.517, 19.297], [-2.886, 4.487, 19.099], [-0.37, 0.365, 18.756], [-5.412, 8.665, 19.487], [-6.108, 2.547, 19.271], [0.391, 6.403, 19.04], [2.819, 6.103, 19.922], [-2.857, 8.28, 20.378], [-0.374, 4.18, 19.985], [-9.592, 4.286, 20.448], [-6.164, 6.364, 20.589], [-3.639, 2.213, 20.215], [-7.624, 8.265, 20.524], [-1.569, 6.16, 20.581], [0.867, 2.058, 20.142], [-4.108, 10.299, 20.805], [-4.856, 4.221, 20.687], [1.688, 8.121, 20.376], [1.999, 3.981, 21.138], [-3.739, 6.165, 21.779], [-1.262, 2.041, 21.438], [-6.446, 10.166, 21.686], [-7.035, 4.205, 21.958], [-0.462, 8.131, 21.642], [-8.47, 6.154, 21.681], [-2.512, 4.114, 21.56], [0.034, -0.014, 21.276], [-4.992, 8.236, 21.814], [-5.767, 2.167, 21.729], [0.792, 6.07, 21.499]]}, "structure_relaxed_in_r2scan": {"lattice_angstrom": [[4.007, 8.015, 0.0], [-12.022, 4.007, 0.0], [-5.648, 0.569, 38.91]], "species": ["Ga", "Ga", "Ga", "Ga", "Ga", "Ga", "Ni", "Ni", "Ni", "Ni", "Ni", "Ni", "Ga", "Ni", "Ga", "Ni", "Ni", "Ni", "Ga", "Ni", "Ga", "Ni", "Ga", "Ga", "Ni", "Ni", "Ni", "Ni", "Ni", "Ni", "Ga", "Ga", "Ga", "Ga", "Ga", "Ga", "Ga", "Ga", "Se", "Se", "Se", "Se", "Se", "Se", "Se", "Zn", "Zn", "Zn", "Zn", "Zn", "Zn", "Zn", "Se", "Se", "Se", "Se", "Se", "Se", "Se", "Zn", "Zn", "Zn", "Zn", "Zn", "Zn", "Zn", "Se", "Se", "Se", "Se", "Se", "Se", "Se", "Zn", "Zn", "Zn", "Zn", "Zn", "Zn", "Zn", "Se", "Se", "Se", "Se", "Se", "Se", "Se", "Zn", "Zn", "Zn", "Zn", "Zn", "Zn", "Zn", "Se", "Se", "Se", "Se", "Se", "Se", "Se", "Zn", "Zn", "Zn", "Zn", "Zn", "Zn", "Zn", "Se", "Se", "Se", "Se", "Se", "Se", "Se", "Zn", "Zn", "Zn", "Zn", "Zn", "Zn", "Zn", "Se", "Se", "Se", "Se", "Se", "Se", "Se", "Zn", "Zn", "Zn", "Zn", "Zn", "Zn", "Zn", "Se", "Se", "Se", "Se", "Se", "Se", "Se", "Zn", "Zn", "Zn", "Zn", "Zn", "Zn", "Se", "Se", "Se", "Se", "Se", "Se", "Se", "Zn", "Ga", "Ga", "Ga", "Ga", "Ga", "Ni", "Ni", "Ni", "Ni", "Ni", "Ni", "Ni", "Ga", "Ga", "Ga", "Ga", "Ga", "Ni", "Ga", "Ni", "Ni", "Ni", "Ni", "Ni", "Ni", "Ni", "Ni", "Ga", "Ga", "Ga", "Ga", "Ga", "Ga", "Ni", "Ni", "Ni", "Ni", "Ni", "Ni", "Ni", "Ni", "Ni", "Ni", "Ni", "Ni", "Ga", "Ga", "Ga", "Ga", "Ga", "Ga", "Ni", "Ni", "Ni", "Ni", "Ni", "Ni", "Ga", "Ga", "Ga", "Ga", "Ga", "Ga", "Ni", "Ni", "Ni", "Ni", "Ni", "Ni", "Ni", "Ni", "Ni", "Ni", "Ni", "Ni", "Ga", "Ga", "Ga", "Ga", "Ga", "Ga", "Ni", "Ni", "Ni", "Ni", "Ni", "Ni", "Ni", "Ni", "Ni", "Ni", "Ni", "Ni"], "cartesian_positions_angstrom": [[-6.528, 7.486, -16.498], [-3.199, 9.418, -16.564], [3.015, 7.578, -16.088], [-0.239, 5.541, -15.957], [-9.768, 5.516, -16.21], [-3.683, 3.541, -16.067], [-1.549, 7.461, -16.042], [-2.216, 1.562, -15.651], [0.99, 3.482, -15.733], [-5.272, 5.352, -16.355], [-8.426, 3.432, -16.031], [-7.703, 9.484, -15.821], [-3.817, 7.008, -15.387], [0.964, 7.249, -14.721], [-0.451, 9.204, -14.814], [-8.497, 7.195, -14.903], [-2.331, 5.198, -14.803], [0.303, 1.24, -14.712], [2.246, 5.211, -14.618], [-5.923, 3.107, -15.147], [-6.416, 11.185, -14.765], [-5.156, 9.154, -14.938], [-7.196, 5.15, -14.89], [-1.105, 3.215, -14.361], [-5.915, 6.966, -14.191], [-2.707, 8.848, -14.251], [3.398, 7.035, -13.7], [0.126, 5.054, -13.59], [-3.377, 2.961, -13.711], [-9.275, 5.007, -13.602], [-2.135, 0.825, -13.26], [-4.622, 4.927, -13.727], [-10.548, 7.036, -13.334], [-1.35, 7.006, -13.493], [-7.26, 8.743, -13.471], [-7.862, 2.872, -13.618], [-4.256, 8.027, -12.704], [-11.299, 4.439, -12.411], [-3.744, 2.052, -11.492], [-0.11, 5.935, -11.402], [-8.227, 5.975, -11.498], [-7.972, 10.091, -11.41], [-4.162, 5.991, -11.331], [-3.997, 10.022, -11.231], [0.132, 2.226, -10.982], [1.901, 6.037, -9.996], [-5.808, 1.94, -10.054], [-6.247, 5.914, -10.046], [-2.063, 5.92, -9.96], [-2.029, 2.056, -9.815], [-6.008, 10.053, -9.813], [-9.823, 6.026, -9.713], [-1.984, 7.983, -8.587], [-6.064, 7.951, -8.57], [2.003, 8.001, -8.514], [-6.0, 3.946, -8.577], [2.048, 4.102, -8.455], [-2.022, 4.035, -8.418], [-10.01, 3.992, -8.386], [-4.014, 7.998, -7.166], [-0.017, 8.005, -7.105], [0.025, 4.038, -7.068], [-4.056, 4.016, -7.068], [-7.951, 3.954, -7.066], [-7.982, 8.038, -7.046], [3.975, 8.018, -7.048], [-0.002, 2.022, -5.67], [-0.002, 6.032, -5.656], [-8.005, 5.994, -5.682], [-8.01, 10.027, -5.64], [-4.016, 1.994, -5.68], [-4.015, 6.029, -5.685], [-4.001, 9.968, -5.679], [-6.011, 10.018, -4.25], [-10.018, 6.011, -4.25], [-6.011, 2.004, -4.25], [-6.011, 6.011, -4.25], [2.004, 6.011, -4.25], [-2.004, 2.004, -4.25], [-2.004, 6.011, -4.25], [-10.018, 4.007, -2.834], [-10.018, 8.014, -2.834], [-6.011, 4.007, -2.834], [-6.011, 8.014, -2.834], [2.004, 8.014, -2.834], [-2.004, 4.007, -2.834], [-2.004, 8.014, -2.834], [-4.007, 8.014, -1.417], [-8.014, 4.007, -1.417], [0.0, 8.014, -1.417], [-4.007, 4.007, -1.417], [-8.014, 8.014, -1.417], [0.0, 0.0, -1.417], [0.0, 4.007, -1.417], [-4.007, 10.018, 0.0], [-8.014, 6.011, 0.0], [-4.007, 2.004, 0.0], [-4.007, 6.011, 0.0], [-8.014, 10.018, 0.0], [0.0, 2.004, 0.0], [0.0, 6.011, 0.0], [-2.004, 6.011, 1.417], [-2.004, 10.018, 1.417], [2.004, 6.011, 1.417], [-2.004, 2.004, 1.417], [-6.011, 6.011, 1.417], [-6.011, 10.018, 1.417], [-10.018, 6.011, 1.417], [-2.004, 8.014, 2.834], [-6.011, 4.007, 2.834], [2.004, 8.014, 2.834], [-2.004, 4.007, 2.834], [-6.011, 8.014, 2.834], [-10.018, 4.007, 2.834], [-10.018, 8.014, 2.834], [0.0, 4.007, 4.25], [0.0, 8.014, 4.25], [-8.014, 8.014, 4.25], [0.0, 0.0, 4.25], [-4.007, 4.007, 4.25], [-4.007, 8.014, 4.25], [-8.014, 4.007, 4.25], [0.006, 6.014, 5.661], [-4.041, 2.011, 5.655], [-7.996, 10.016, 5.689], [0.001, 1.994, 5.658], [-4.012, 6.001, 5.652], [-4.016, 10.035, 5.656], [-7.995, 6.007, 5.656], [2.007, 5.986, 7.073], [-9.996, 5.918, 7.041], [-2.036, 2.048, 7.029], [-2.003, 6.142, 7.07], [-5.989, 9.915, 7.136], [-2.025, 9.98, 7.115], [-6.006, 6.106, 7.116], [1.964, 3.9, 8.452], [2.004, 8.06, 8.436], [-1.957, 4.056, 8.464], [-5.976, 4.047, 8.518], [-9.939, 3.978, 8.566], [-2.275, 8.041, 8.514], [-5.825, 8.005, 8.578], [-7.929, 7.921, 9.63], [-0.177, 8.029, 9.532], [0.016, 0.086, 9.858], [0.008, 3.834, 9.912], [-3.924, 4.21, 9.878], [-7.907, 3.943, 10.011], [-8.342, 9.955, 10.967], [-7.736, 6.088, 11.34], [-0.03, 6.036, 11.042], [-4.062, 2.063, 11.029], [-0.026, 1.868, 11.571], [-4.066, 10.52, 12.035], [-3.971, 5.993, 11.75], [-6.397, 9.937, 12.34], [-9.9, 5.766, 12.752], [-5.014, 3.398, 12.891], [1.552, 7.316, 12.726], [-1.715, 6.067, 12.855], [-7.423, 7.65, 13.416], [-8.74, 9.6, 13.311], [-6.04, 5.607, 13.233], [-3.627, 1.338, 13.207], [-9.336, 3.611, 13.701], [-6.922, 3.116, 14.236], [-3.703, 5.17, 14.054], [-1.14, 1.09, 13.755], [0.995, 5.006, 13.945], [-1.778, 9.033, 14.171], [-7.607, 11.44, 14.45], [-2.362, 3.166, 14.069], [-4.876, 7.386, 14.467], [-6.226, 9.38, 14.721], [-8.033, 5.304, 14.718], [-9.539, 7.275, 14.544], [-0.347, 7.185, 14.338], [-10.281, 5.067, 15.563], [-1.147, 4.907, 15.025], [-4.486, 2.874, 15.261], [2.097, 6.844, 15.097], [-6.902, 7.083, 15.796], [-3.647, 9.004, 15.574], [0.114, 2.765, 15.165], [-5.602, 4.945, 15.756], [-4.845, 11.034, 15.99], [-8.375, 9.036, 15.754], [0.95, 8.88, 15.517], [-2.378, 6.877, 15.687], [1.22, 4.71, 16.338], [-4.504, 6.901, 16.932], [-2.011, 2.802, 16.533], [-7.165, 10.932, 16.86], [-7.75, 5.016, 17.177], [-1.271, 8.849, 16.718], [-9.196, 6.95, 16.912], [-3.281, 4.844, 16.591], [-0.712, 0.74, 16.324], [-5.751, 8.986, 17.06], [-6.54, 2.934, 16.813], [0.036, 6.799, 16.675], [2.395, 6.697, 17.506], [-3.423, 8.888, 17.978], [-0.922, 4.754, 17.545], [-10.061, 4.844, 17.951], [-6.632, 6.927, 18.166], [-4.18, 2.812, 17.714], [-7.988, 8.84, 18.129], [-2.113, 6.75, 18.124], [0.372, 2.606, 17.608], [-4.62, 10.907, 18.428], [-5.35, 4.825, 18.256], [1.144, 8.721, 17.923], [1.712, 4.319, 18.711], [-4.131, 6.57, 19.385], [-1.615, 2.429, 18.978], [-6.882, 10.618, 19.324], [-7.39, 4.608, 19.573], [-0.844, 8.481, 19.165], [-8.806, 6.518, 19.31], [-2.886, 4.49, 19.095], [-0.372, 0.375, 18.745], [-5.42, 8.673, 19.504], [-6.108, 2.553, 19.274], [0.391, 6.408, 19.058], [2.808, 6.106, 19.924], [-2.84, 8.28, 20.389], [-0.38, 4.172, 19.983], [-9.584, 4.293, 20.468], [-6.153, 6.382, 20.604], [-3.639, 2.218, 20.222], [-7.636, 8.275, 20.544], [-1.551, 6.159, 20.599], [0.866, 2.055, 20.165], [-4.091, 10.303, 20.826], [-4.848, 4.226, 20.712], [1.706, 8.127, 20.401], [1.99, 3.984, 21.133], [-3.714, 6.17, 21.821], [-1.26, 2.05, 21.464], [-6.421, 10.167, 21.691], [-7.016, 4.222, 21.989], [-0.445, 8.137, 21.656], [-8.467, 6.168, 21.7], [-2.505, 4.124, 21.578], [0.043, -0.002, 21.296], [-4.968, 8.248, 21.832], [-5.754, 2.175, 21.746], [0.803, 6.082, 21.529]]}}], "notes_on_the_results": {"notes": ["in cell 1 the two interfaces together are rich in the semiconductor's anions, as the search could choose among a face's endings and add atoms; a real contact with fewer to draw on could have another barrier", "the search could add or remove atoms at the chemical potentials given, as if from a reservoir, and the interface energy includes what that gained; had the two crystals been their only source, with pure elements left over, the same cells would give 1.91 J/m², or less if those elements reacted in turn", "the calculated gap is 0.2 to 0.4 eV narrower than the measured one"]}, "run_times": ["structure search with the learned potential PET-MAD (250 atoms): 1,352 s on 16 vCPUs (AMD EPYC).", "r²SCAN relaxation in our DFT code (250 atoms): 350 s on 60 vCPUs (AMD EPYC).", "r²SCAN single point in our DFT code (250 atoms): 996 s on 60 vCPUs (AMD EPYC)."]}